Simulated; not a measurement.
{"title": "CH₃* → CH₂* + H*, at the two atoms of one dimer (Si–CH₃ and Si–H) on Si(001)-2×1", "sort": "decomposition of an adsorbed fragment", "process": "epitaxy on Si from the vapour, or its doping, pretreatment or contamination", "equation": "CH₃* → CH₂* + H*", "surface": "Si(001)-2×1: rows of dimers, eight to a cell. It is clean but for the reacting site. The site is the two atoms of one dimer (Si and Si), of which the first bears CH₃ and the second H. In the equation, * marks a group on the surface.", "series": [{"series": "decomposition of an adsorbed fragment, as the reaction changes (crystal: Si; face: (001)-2×1; cover of the other sites: none; site: the two atoms of one dimer; other atom's group: H)", "what_changes": "the reaction", "here": "CH₃* → CH₂* + H*, at the two atoms of one dimer (Si–CH₃ and Si–H)"}, {"series": "decomposition of an adsorbed fragment, as the crystal changes (reaction: CH₃* → CH₂* + H*; face: (001)-2×1; cover of the other sites: none; site: the two atoms of one dimer; other atom's group: H)", "what_changes": "the crystal", "here": "Si, at the two atoms of one dimer (Si–CH₃ and Si–H)"}, {"series": "decomposition of an adsorbed fragment, as the crystal changes (reaction: CH₃* → CH₂* + H*; face: (001)-2×1; cover of the other sites: none; other atom's group: H; strain: that of growth on Si; at the two atoms of one dimer (Si–CH₃ and Si–H))", "what_changes": "the crystal", "here": "Si"}, {"series": "decomposition of an adsorbed fragment, as the site changes (reaction: CH₃* → CH₂* + H*; crystal: Si; face: (001)-2×1; cover of the other sites: none; other atom's group: H)", "what_changes": "the site", "here": "at the two atoms of one dimer (Si–CH₃ and Si–H)"}, {"series": "decomposition of an adsorbed fragment, as the top layers change (reaction: CH₃* → CH₂* + H*; crystal: Si; face: (001)-2×1; cover of the other sites: none; site: the two atoms of one dimer; other atom's group: H)", "what_changes": "the top layers", "here": "the crystal's own, at the two atoms of one dimer (Si–CH₃ and Si–H)"}], "method": {"slab": "The slab has 7 atomic layers, and was built at the bulk's r²SCAN+rVV10 lattice constants. Its lowest two layers are held, as is the underside's ending of H. The top's reconstruction and cover were chosen, and weren't tested against others. For this record DFT relaxed all but the 64 held atoms of the slab's 149 (Si₁₁₂CH₃₆), in a periodic cell of 15.37 by 15.37 Å at 90° (2.36 nm²) that is 25 Å high.", "dft": "Plane-wave PAW DFT in our DFT code, with a cutoff of 510 eV (around which the plane waves fade out), the single k-point (0.25, 0.25), Gaussian smearing of 0.02 eV and a dipole correction. Structures were converged on r²SCAN+rVV10's own forces, to 0.03 eV/Å unless a doubt says otherwise, by our optimiser, in which a learned potential only chooses the next point. Each energy is then a single point with a search for lower electronic states, magnetic ones included. The values in HSE06-D3(BJ), rev-vdW-DF2 and RPBE are such single points on r²SCAN+rVV10's structures, and not those methods' own minima or saddles. RPBE has no dispersion term, so can put a state that dispersion binds, as it does a large adsorbed molecule, far too high.", "search": "Paths were searched with the potential PET-MAD (PET-MAD-S 1.6, learned from r²SCAN without spin), with D3(BJ) added. From 13 choices of reacting atoms it relaxed 98 poses with the bonds half made, tried to climb from 16 of them to saddles, and drove the bonds from 10 other starts, and found 12 paths, repeats included. The choices were of these sorts: the group's H moves to a surface Si atom that is two bonds from its site, and its C atom bonds to a surface Si atom that is bonded to its site; the group's H moves to a surface Si atom that is two bonds from its site, and its C atom bonds to a surface Si atom that is two bonds from its site; the group's H moves to a surface Si atom that is two bonds from its site, and its C atom bonds to a surface Si atom that is three or more bonds from its site; the group's H moves to a surface Si atom that is three or more bonds from its site, and its C atom bonds to a surface Si atom that is bonded to its site; the group's H moves to a surface Si atom that is three or more bonds from its site, and its C atom bonds to a surface Si atom that is two bonds from its site; the group's H moves to a surface Si atom that is three or more bonds from its site, and its C atom bonds to a surface Si atom that is three or more bonds from its site. 3 of the lowest paths were then tried in DFT. The record gives one that runs downhill from the gas if there is one, and otherwise the lowest, preferring those without side reactions. Each saddle has a negative curvature in DFT, and was followed down on both sides. A lower path, or another reaction altogether, may exist.", "zero_point_terms": "They are harmonic, from the vibrations of 14 atoms at and around the reacting bonds, with all the others held. Each is for r²SCAN+rVV10's own states, and needn't suit a method whose value is between others.", "warnings": "The optimiser's points go through the program's interface for dynamics, which can warn of a trajectory's energy whenever the search jumps to an unrelated structure. A real change of electronic state at a given structure shows against its single point, and is then listed as a doubt."}, "known_errors": ["This sort of step missed our check against measurements. Against a barrier that we estimated from the measured lifetime of SiH₃ on Si(001) and an assumed prefactor, with zero-point terms added and the lowest of our mechanisms, r²SCAN+rVV10 was 0.34 eV too low (36% of its size). On the same structures the error was 0.34 eV (37%) in HSE06-D3(BJ), 0.53 eV (56%) in rev-vdW-DF2, 0.40 eV (43%) in RPBE.", "In 94 random steps of this kind, a second search with two to four times the tries found a path more than 0.1 eV lower, or one with no barrier, in 6, where barriers averaged 1.0 eV. Six slower ones hadn't ended, and neither search can find a mechanism that wasn't among its routes.", "On our structures, mostly of non-metals, VASP's single points repeated 133 of r²SCAN+rVV10's barriers to 0.008 eV on average (1% of their mean size), and 159 reaction energies to 0.012 eV (1%). A finer k-mesh moved such values by under 0.01 eV on average (under 1%), and by 0.17 eV at most.", "Energies are electronic ones, extrapolated to no smearing, with no zero-point, thermal or entropy terms and no spin–orbit coupling. They hold for this slab and coverage, and the slab's size wasn't varied for this case."], "doubts": ["Some of these results are doubtful; see the notes after them."], "reacting_bonds": {"site_and_mechanism": "the group's H moves to a surface Si atom that is two bonds from its site, and its C atom bonds to a surface Si atom that is bonded to its site", "bonds_to_form": ["H148–Si7", "C146–Si12"], "bonds_to_break": ["C146–H148"], "bonds_free_to_break_or_stay": ["Si11–Si12"]}, "outcome": "Two saddles were found on the path.", "values": [{"quantity": "barrier", "definition": "The energy of saddle 1 less that of the surface before the step. It's the path's largest rise from a minimum to a later saddle. The path itself starts 0.08 eV above the latter, and no barrier between those two was calculated.", "eV": {"r²SCAN+rVV10": 1.99, "HSE06-D3(BJ)": 2.21, "rev-vdW-DF2": 2.11, "RPBE": 2.16}, "agreement": "The slab's 3 methods with dispersion span 0.22 eV, or 11% of r²SCAN+rVV10's value.", "zero_point_term_to_add_eV": {"r²SCAN+rVV10": -0.19}}, {"quantity": "reverse barrier", "definition": "The energy of saddle 1 less that of the path's end. It's the largest such rise on the way back from the path's end.", "eV": {"r²SCAN+rVV10": 1.66, "HSE06-D3(BJ)": 1.78, "rev-vdW-DF2": 1.54, "RPBE": 1.46}, "agreement": "The slab's 3 methods with dispersion span 0.24 eV, or 14% of r²SCAN+rVV10's value.", "zero_point_term_to_add_eV": {"r²SCAN+rVV10": -0.12}}, {"quantity": "reaction energy", "definition": "The energy of the path's end less that of the surface before the step. It's negative where the step releases energy. The product is the minimum in which this path ends, relaxed again from a start with unpaired spins, and may not be the lowest.", "eV": {"r²SCAN+rVV10": 0.33, "HSE06-D3(BJ)": 0.43, "rev-vdW-DF2": 0.56, "RPBE": 0.7}, "agreement": "The slab's 3 methods with dispersion agree on the sign, and span 0.23 eV, or 70% of r²SCAN+rVV10's value. RPBE, without dispersion, has the same sign as r²SCAN+rVV10.", "zero_point_term_to_add_eV": {"r²SCAN+rVV10": -0.07}}], "rate_constants": {"about": "log₁₀ of rates in s⁻¹ over one saddle at one site, by harmonic transition-state theory. Each takes its method's energies, and r²SCAN+rVV10's quantum vibrations of the atoms that the zero-point terms cover, with those under 50 cm⁻¹ raised to that. The spread is that of the methods with dispersion. It isn't the whole error, since tunnelling, other paths, anharmonic motion and the other atoms' entropy are left out. None is given where a barrier is too low for the theory, or from a molecule that the method binds by under 3kT. They haven't been checked against measurements, and aren't rates of growth or etching.", "tables": [{"of": "From the surface before the step over saddle 1.", "rates": [{"celsius": 400, "log10_per_second": {"r²SCAN+rVV10": -0.9, "HSE06-D3(BJ)": -2.5, "rev-vdW-DF2": -1.8, "RPBE": -2.2}, "spread_in_decades": 1.6}, {"celsius": 600, "log10_per_second": {"r²SCAN+rVV10": 2.3, "HSE06-D3(BJ)": 1.0, "rev-vdW-DF2": 1.6, "RPBE": 1.3}, "spread_in_decades": 1.3}, {"celsius": 800, "log10_per_second": {"r²SCAN+rVV10": 4.3, "HSE06-D3(BJ)": 3.3, "rev-vdW-DF2": 3.7, "RPBE": 3.5}, "spread_in_decades": 1.0}, {"celsius": 1000, "log10_per_second": {"r²SCAN+rVV10": 5.7, "HSE06-D3(BJ)": 4.8, "rev-vdW-DF2": 5.2, "RPBE": 5.0}, "spread_in_decades": 0.9}]}, {"of": "Backwards from the path's end over saddle 1.", "rates": [{"celsius": 400, "log10_per_second": {"r²SCAN+rVV10": 1.8, "HSE06-D3(BJ)": 1.0, "rev-vdW-DF2": 2.7, "RPBE": 3.3}, "spread_in_decades": 1.7}, {"celsius": 600, "log10_per_second": {"r²SCAN+rVV10": 4.6, "HSE06-D3(BJ)": 3.9, "rev-vdW-DF2": 5.3, "RPBE": 5.7}, "spread_in_decades": 1.4}, {"celsius": 800, "log10_per_second": {"r²SCAN+rVV10": 6.3, "HSE06-D3(BJ)": 5.8, "rev-vdW-DF2": 6.9, "RPBE": 7.3}, "spread_in_decades": 1.1}, {"celsius": 1000, "log10_per_second": {"r²SCAN+rVV10": 7.5, "HSE06-D3(BJ)": 7.1, "rev-vdW-DF2": 8.0, "RPBE": 8.3}, "spread_in_decades": 0.9}]}]}, "notes": ["Where two minima follow each other on the path, the saddle between them wasn't located. They can differ in conformation or in bonding.", "A separate search over sites and conformers found no product of this equation alone that lies more than 0.05 eV below this path's.", "HSE06-D3(BJ)'s values are less sure, since the program warned of the surface before the step, saddle 1, saddle 2 and the path's end (dispersion reference change)."], "states": {"about": "All of these are r²SCAN+rVV10's, unless a key names another method. An atom's number is its place in the cell, and a bonded neighbour is any atom within about 1.3 times the sum of the covalent radii, which at a saddle can be a mere contact. Energies count from the surface before the step, with any arriving gas far away. An imaginary wavenumber is from DFT's curvature along a direction that the optimiser's model gave, so its size is a lower limit. Stiff vibrations are the harmonic ones above 1300 cm⁻¹, of the atoms around the reacting bonds alone. Bader's charges are left out where their basins were doubtful, and on a slab with covalent bonds between like atoms, where their signs can mislead. Löwdin's are on another scale, and are too positive by the electrons that their orbitals miss, as their mean shows. Atoms' moments are Hirshfeld's. A slab's gap and edges are those of the whole thin slab at its k-points, surface states and underside included, so they aren't the material's own. Those points omit Γ, so they can overstate even the slab's gap, and serve only to compare states. The dipole is the whole cell's, and is positive where its positive end is on top.", "in_order": [{"state": "the surface before the step", "is": "a minimum", "energy_eV": 0.0, "lengths_Å": {"H148–Si7": 3.63, "C146–Si12": 3.56, "C146–H148": 1.09, "Si11–Si12": 2.41}, "stiff_vibrations_per_cm": [1443, 1445, 2159, 3017, 3099, 3112], "bonded_neighbours_Å": {"Si7": "Si8 2.32, Si19 2.37, Si23 2.39", "Si11": "C146 1.88, Si23 2.36, Si27 2.36, Si12 2.41", "Si12": "H145 1.49, Si28 2.36, Si24 2.36, Si11 2.41", "C146": "H148 1.09, H149 1.09, H147 1.09, Si11 1.88", "H148": "C146 1.09"}, "loewdin_charges_e": {"Si7": -0.15, "Si11": 0.37, "Si12": 0.16, "C146": -0.72, "H148": 0.22, "mean of all atoms": 0.04}, "gap_eV": {"r²SCAN+rVV10": 0.64, "HSE06-D3(BJ)": 1.02}, "band_edges_from_the_vacuum_eV": {"r²SCAN+rVV10": {"highest_filled": -5.24, "lowest_empty": -4.59}, "HSE06-D3(BJ)": {"highest_filled": -5.41, "lowest_empty": -4.39}}, "dipole_e_Å": -0.15}, {"state": "the path's start", "is": "a minimum", "energy_eV": 0.08, "lengths_Å": {"H148–Si7": 3.85, "C146–Si12": 3.58, "C146–H148": 1.09, "Si11–Si12": 2.41}}, {"state": "saddle 1", "is": "a saddle", "energy_eV": 1.99, "lengths_Å": {"H148–Si7": 1.66, "C146–Si12": 3.51, "C146–H148": 1.73, "Si11–Si12": 2.4}, "angles_deg": {"C146–H148–Si7": 140, "H148–C146–Si12": 94, "Si11–Si12–C146": 30}, "imaginary_wavenumber_per_cm": 1343, "stiff_vibrations_per_cm": [1312, 1369, 2156, 3082, 3180], "bonded_neighbours_Å": {"Si7": "H148 1.66, Si23 2.34, Si8 2.38, Si19 2.39", "Si11": "C146 1.87, Si23 2.34, Si12 2.40, Si27 2.42", "Si12": "H145 1.49, Si24 2.35, Si28 2.35, Si11 2.40", "C146": "H149 1.09, H147 1.09, Si11 1.87", "H148": "Si7 1.66"}, "loewdin_charges_e": {"Si7": 0.11, "Si11": 0.34, "Si12": 0.15, "C146": -0.57, "H148": 0.01, "mean of all atoms": 0.04}, "moments_muB": {"cell": 0.0, "Si8": 0.56, "C146": -0.44, "Si7": -0.16}, "gap_eV": {"r²SCAN+rVV10": 0.53, "HSE06-D3(BJ)": 0.89}, "dipole_e_Å": -0.07}, {"state": "intermediate 1", "is": "a minimum", "energy_eV": 1.1, "lengths_Å": {"H148–Si7": 1.49, "C146–Si12": 3.54, "C146–H148": 3.84, "Si11–Si12": 2.41}}, {"state": "intermediate 2", "is": "a minimum", "energy_eV": 1.08, "lengths_Å": {"H148–Si7": 1.49, "C146–Si12": 3.55, "C146–H148": 3.87, "Si11–Si12": 2.43}}, {"state": "saddle 2", "is": "a saddle", "energy_eV": 1.62, "lengths_Å": {"H148–Si7": 1.49, "C146–Si12": 2.46, "C146–H148": 3.98, "Si11–Si12": 2.47}, "angles_deg": {"C146–H148–Si7": 87, "H148–C146–Si12": 101, "Si11–Si12–C146": 43}, "imaginary_wavenumber_per_cm": 328, "stiff_vibrations_per_cm": [1354, 2146, 2163, 3098, 3198], "bonded_neighbours_Å": {"Si7": "H148 1.49, Si19 2.36, Si23 2.36, Si8 2.39", "Si11": "C146 1.80, Si23 2.34, Si27 2.35, Si12 2.47", "Si12": "H145 1.49, Si28 2.37, Si24 2.37, Si11 2.47", "C146": "H147 1.09, H149 1.09, Si11 1.80", "H148": "Si7 1.49"}, "loewdin_charges_e": {"Si7": 0.17, "Si11": 0.44, "Si12": 0.27, "C146": -0.65, "H148": -0.04, "mean of all atoms": 0.04}, "moments_muB": {"cell": 0.0, "Si8": 0.57, "C146": -0.35}, "gap_eV": {"r²SCAN+rVV10": 0.14, "HSE06-D3(BJ)": 0.37}, "dipole_e_Å": -0.09}, {"state": "the path's end", "is": "a minimum", "energy_eV": 0.33, "lengths_Å": {"H148–Si7": 1.49, "C146–Si12": 1.89, "C146–H148": 4.23, "Si11–Si12": 3.25}, "stiff_vibrations_per_cm": [1369, 2135, 2160, 2994, 3052], "bonded_neighbours_Å": {"Si7": "H148 1.49, Si19 2.36, Si23 2.36, Si8 2.39", "Si11": "C146 1.90, Si23 2.33, Si27 2.33", "Si12": "H145 1.50, C146 1.89, Si28 2.35, Si24 2.36", "C146": "H147 1.10, H149 1.10, Si12 1.89, Si11 1.90", "H148": "Si7 1.49"}, "loewdin_charges_e": {"Si7": 0.17, "Si11": 0.32, "Si12": 0.49, "C146": -0.8, "H148": -0.04, "mean of all atoms": 0.04}, "moments_muB": {"cell": 0.0, "Si11": -0.59, "Si8": 0.58}, "gap_eV": {"r²SCAN+rVV10": 0.42, "HSE06-D3(BJ)": 0.79}, "dipole_e_Å": -0.1}]}, "structures": {"about": "Positions in Å of the reacting groups and the atoms that hold them, with the vacuum along +z. The slab is periodic in its plane, so two bonded atoms may be printed a cell apart. The minima and saddles are r²SCAN+rVV10's.", "the path's start": "Si7 8.47 3.86 14.87; Si8 10.78 3.83 14.83; Si11 8.36 7.72 15.04; Si12 10.77 7.70 15.01; Si19 7.78 1.93 13.77; Si23 7.79 5.81 13.77; Si24 11.43 5.81 13.77; Si27 7.81 9.65 13.80; Si28 11.43 9.58 13.75; H145 11.34 7.73 16.39; C146 7.67 7.69 16.79; H147 6.57 7.70 16.77; H148 7.99 6.79 17.32; H149 8.00 8.57 17.35", "saddle 1": "Si7 8.43 4.05 14.97; Si8 10.80 3.87 14.90; Si11 8.39 7.52 15.00; Si12 10.79 7.64 14.99; Si19 7.76 2.03 13.88; Si23 7.84 5.79 13.52; Si24 11.45 5.77 13.72; Si27 7.79 9.59 13.91; Si28 11.43 9.55 13.78; H145 11.35 7.62 16.37; C146 7.80 6.73 16.59; H147 6.73 6.63 16.75; H148 7.99 5.04 16.23; H149 8.38 6.77 17.50", "saddle 2": "Si7 8.44 3.83 15.00; Si8 10.83 3.83 14.94; Si11 8.37 7.70 14.87; Si12 10.84 7.68 15.02; Si19 7.79 1.94 13.76; Si23 7.79 5.72 13.76; Si24 11.42 5.76 13.76; Si27 7.81 9.71 13.80; Si28 11.42 9.60 13.74; H145 11.64 7.72 16.27; C146 8.94 7.66 16.58; H147 9.09 6.73 17.12; H148 7.88 3.83 16.39; H149 9.10 8.57 17.15", "the path's end": "Si7 8.43 3.85 14.99; Si8 10.82 3.84 14.91; Si11 7.99 7.70 15.06; Si12 11.24 7.69 15.13; Si19 7.79 1.95 13.76; Si23 7.76 5.76 13.78; Si24 11.46 5.78 13.76; Si27 7.77 9.66 13.81; Si28 11.45 9.58 13.75; H145 12.37 7.71 16.11; C146 9.59 7.69 16.07; H147 9.59 6.80 16.72; H148 7.89 3.82 16.38; H149 9.59 8.57 16.72"}, "notes_on_the_results": {"doubts": ["A further relaxation, which began with an unpaired electron on each lone dangling bond, lowered the path's end by 0.12 eV in r²SCAN+rVV10, and the values use that form. The way to it wasn't calculated, and any other state with two such bonds may be too high by about as much.", "In at least one state a bare dimer is flat, with opposed spins, where the clean face's are buckled. "]}, "run_times": ["relaxations with the learned potential PET-MAD and D3(BJ) (149 atoms): 72 s on 8 vCPUs (AMD EPYC).", "r²SCAN+rVV10 relaxation in our DFT code, with the learned potential PET-MAD choosing the steps, 15 runs (149 to 151 atoms): 75 to 526 s each on 16 vCPUs (AMD EPYC, Intel Xeon).", "r²SCAN+rVV10 single point in our DFT code, with a search for lower electronic states, 25 runs (149 atoms): 177 to 518 s each on 16 vCPUs (AMD EPYC, AMD EPYC 9755, Intel Xeon, Intel Xeon 6975P-C).", "search for the step's paths with the learned potential PET-MAD and D3(BJ) (149 atoms): 3,293 s on 16 vCPUs (AMD EPYC).", "r²SCAN+rVV10 search for saddles and their ends in our DFT code, with the learned potential PET-MAD choosing the steps, 2 runs (149 atoms): 4,568 to 8,007 s each on 16 vCPUs (AMD EPYC, Intel Xeon).", "rev-vdW-DF2 single point in our DFT code, with a search for lower electronic states (149 atoms): 100 s on 16 vCPUs (AMD EPYC).", "RPBE single point in our DFT code, with a search for lower electronic states (149 atoms): 62 s on 16 vCPUs (AMD EPYC).", "HSE06-D3(BJ) single point in our DFT code, with a search for lower electronic states (149 atoms): 22 s on one H200.", "rev-vdW-DF2 single points on 3 structures in our DFT code, with a search for lower electronic states (149 atoms): 474 s on 16 vCPUs (AMD EPYC).", "RPBE single points on 3 structures in our DFT code, with a search for lower electronic states (149 atoms): 397 s on 16 vCPUs (AMD EPYC).", "HSE06-D3(BJ) single points on 3 structures in our DFT code, with a search for lower electronic states (149 atoms): 3,346 s on 16 vCPUs (Intel Xeon).", "r²SCAN+rVV10 force constants by finite differences in our DFT code, 4 runs (149 atoms): 1,767 to 6,798 s each on 16 vCPUs (Intel Xeon).", "search for the lowest product with the learned potential PET-MAD and D3(BJ) (149 atoms): 411 s on 16 vCPUs (AMD EPYC)."]}